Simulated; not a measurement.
{"formula": "Cu2ZnSnS4", "space_group": "I-4", "property": "the band gap as a Kohn–Sham gap plus an explicit derivative discontinuity", "method": {"name": "the GLLB-SC potential, starting from the crystal as relaxed in r²SCAN", "program": "GPAW 26.7.0", "run_in": "GLLB-SC", "in_general": "Kuisma and colleagues' potential (2010) models exact exchange, and jumps when an electron is added. It runs self-consistently on the ground state's structure, in any antiferromagnetic order, without spin–orbit coupling. Against measured gaps (Tran and Blaha's list, 2017), at measured cells, ours err by 0.35 eV without bias for 29 common s–p semiconductors. They average 0.8 eV too high for 19 wide-gap insulators, and 0.9 too low for four copper(I) compounds. GPAW gives the levels and the discontinuity, and our own scripts find the band edges. Any check in JDFTx uses pseudopotentials from an atomic solver of our own, since it can't read GPAW's files."}, "values": {"band_gap_in_GLLB-SC_in_eV": 1.2, "excess_of_the_least_direct_gap_over_the_band_gap_in_GLLB-SC_in_eV": 0}, "structure": {"cell": {"a": 5.414, "c": 10.823}, "sites": [["Cu", "2a", 0, 0, 0], ["Cu", "2c", 0, 0.5, 0.25], ["Zn", "2b", 0, 0, 0.5], ["Sn", "2d", 0, 0.5, 0.75], ["S", "8g", 0.2422, 0.2642, 0.3791]], "relaxed_in": "r²SCAN", "starting_structure": "a measured one from the Crystallography Open Database"}, "notes_on_the_results": {"notes": ["Band gap in GLLB-SC, by GPAW, on the structure that r²SCAN gave: 1.20 eV, direct, at Γ.", "The Kohn–Sham levels lie 0.85 eV apart, and the derivative discontinuity raises the empty ones by 0.35 eV.", "Band gap in r²SCAN itself, by our DFT code in the ground state: 0.48 eV, direct, at Γ."]}, "run_times": {"this_calculation": ["GPAW, GLLB-SC ground state and band-edge search (8 atoms, 128 k-points): 2.0 min on 16 vCPUs (AMD EPYC)."]}}